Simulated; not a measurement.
{"property": "adsorption energy", "adsorbate": "SiHMe3", "adsorbate_name": "trimethylsilane", "adsorbate_formula": "C3H10Si", "surface": "bare rutile TiO₂(110)", "series": ["Adsorption of trimethylsilyl compounds, Me3SiX, on bare rutile TiO₂(110), changing the group X", "Adsorption of the methylsilanes on bare rutile TiO₂(110), changing the number of methyl groups", "Adsorption of SiHMe3 on rutile TiO₂(110), changing how the surface is ended"], "definition": "The energy of the slab with one adsorbate, less those of the relaxed clean slab and the free adsorbate, so that a negative one means binding. It has no zero-point, thermal or spin–orbit term.", "method": "Plane-wave PAW DFT, with a dipole correction and Gaussian smearing of 0.01 eV, extrapolated to none. r²SCAN+rVV10 relaxed the slabs at a cutoff of 570 eV with a shifted 2×2 mesh. rev-vdW-DF2, RPBE-D3, HSE06-D3 and ωB97M-V are self-consistent single points on those structures, at 510 eV (570 for ωB97M-V). D3 is the dftd3 library's, with zero damping for RPBE and Becke–Johnson damping for HSE06. The free adsorbate is in a box, at Γ, relaxed from a conformer that the learned potential OrbMol chose. The DFT code's cutoffs are the middle of a smooth edge, and its single points have its search for lower electronic states. The slab's runs have no spin, and that with the adsorbate was tested for a magnetic state.", "slab": "The slab was cut from the bulk crystal, with 3 trilayers, of which the lowest is held. Its back has split water, which stands in for the crystal below. Its cell has 78 O, 12 H and 36 Ti, and one adsorbate on one side, which is 0.87 per nm².", "search": "The learned potential PET-MAD with D3 and another learned potential proposed poses from 240 starts and 48 further moves. DFT took a few steps in 12 trials, and went on to relax 6. The search was for the whole molecule, and didn't look for its reactions, whose products may lie much lower. Starts were put in contact, so a barrier may lie between the gas and a structure here.", "known_errors": "Against 25 measured energies of small molecules on bare MgO, TiO₂ and ZnO, r²SCAN+rVV10 passed our check. It missed them by 0.12 eV on average (20% of their mean), always binding too strongly, and changes between like cases by 0.08 eV (23%). The other methods' errors in the energies were 9% in rev-vdW-DF2, 17% in RPBE-D3, 24% in HSE06-D3 and 19% in ωB97M-V. None of those adsorbates had Si, so this case counts as unchecked. In 76 adsorptions of molecules on silicon and, less often, its oxide and nitride, mostly weak ones, the mean differences from our values corrected to CCSD(T) were 8% (0.05 eV) for r²SCAN+rVV10, 10% for rev-vdW-DF2, 12% for ωB97M-V, 15% for RPBE-D3 and 17% for HSE06-D3. In 70 random cases, two searches that were at least as thorough as this one differed by over 0.05 eV in five (by up to 1.2 eV, or about 50%), and in a sixth only one of them found a minimum with the molecule whole. So a lower structure is missed in a few per cent or more. In 25 cases, 1.3 to 2 times the area moved the energy by 0.02 eV on average (1%), and 0.19 at most. In 27 cases on nine crystalline faces, a slab half as thick again moved it by 0.01 eV on average (1%) and 0.08 at most, but on rutile TiO₂(110) the thickness moved it by up to 0.3 eV (12%).", "notes": ["Binding on this face swings with the number of layers. On the bare slab, split water is bound about 0.1 eV (8%) more strongly than the mean for six and seven layers, and NH₃ within 2% of it. The slab's highest filled level lies in its lower half, about 0.3 eV inside the upper half's gap."], "doubts": ["Some of these results are doubtful; see the notes after them."], "adsorption_energy_eV": {"r²SCAN+rVV10": -0.94, "rev-vdW-DF2": -0.81, "RPBE-D3": -0.92, "HSE06-D3": -1.12, "ωB97M-V": -0.98}, "agreement": "The 5 functionals agree on the sign. They span 0.31 eV, or 33% of r²SCAN+rVV10's value.", "lower_product_from_another_start": {"about": "So in r²SCAN+rVV10 the whole adsorbate is at best metastable. The barrier to this wasn't calculated and may be high, and other products may lie lower.", "mesh": "This state may have a partly filled band, so it and the clean slab also had single points with a shifted 4×4 mesh. Those move its energy in r²SCAN+rVV10 only by 0.01 eV (1% of the first value), and the first mesh's values are kept.", "binding": "It is split into C3H9Si (bonded to the surface's O) and OH (with O from the slab, with no bond to the surface). Within the adsorbate 1 Si–H bond opened. Within the slab 2 Ti–O bonds opened.", "energy_from_the_same_zero_eV": {"r²SCAN+rVV10": -1.07, "rev-vdW-DF2": -1.07, "RPBE-D3": -1.14, "HSE06-D3": -0.74, "ωB97M-V": null}, "why_null": {"ωB97M-V": "This state may have a partly filled band, which a hybrid with full exchange at long range doesn't suit."}}, "log10_of_the_desorption_rate_per_s": {"about": "Only an estimate, which takes the binding energy for the barrier. Its prefactor of 1e16 per second is assumed, and could be off by two or three powers of ten. Each 0.1 eV of error in the energy is about another, and r²SCAN+rVV10 mostly binds too strongly, so the true rate is probably higher, and may lie outside the range. A reaction may come first.", "150 °C": {"r²SCAN+rVV10": 5, "range_over_the_functionals": [3, 6]}, "300 °C": {"r²SCAN+rVV10": 8, "range_over_the_functionals": [6, 9]}}, "in_r²SCAN+rVV10": {"geometry": {"about": "A bond here is a distance within 0.4 Å of the sum of two covalent radii, or 0.3 Å with H.", "binding": "1 of its H is bonded to 1 Ti of the surface.", "bonds_to_the_surface": {"adsorbate H (which had bonds to 1 Si) to surface Ti (which had bonds to 5 O)": {"ang": [2.07], "bond_index_ICOBI": [0.12]}}, "height_of_its_lowest_C_over_the_outermost_O_ang": 1.62, "its_most_changed_bonds_free_and_adsorbed_ang": {"Si–H": [[1.492, 1.52]], "Si–C": [[1.87, 1.857], [1.87, 1.857], [1.87, 1.868]]}, "largest_move_in_the_slab_but_for_H_ang": {"Ti": 0.06}, "shortest_distance_to_its_periodic_images_ang": 6.76}, "parts_of_the_energy_eV": {"straining_the_slab": 0.09, "straining_the_adsorbate": 0.05, "joining_the_two_in_those_shapes": -1.08}, "rVV10's_term_within_the_whole_eV": -0.39, "bader_charges_e": {"net_on_the_adsorbate's_atoms": 0.08, "at_its_closest_bonds_before_and_after": {"adsorbate H (which had bonds to 1 Si)": [-0.72, -0.71], "surface Ti (which had bonds to 5 O)": [2.33, 2.33]}}, "dipole_of_the_free_adsorbate_debye": 0.62, "shift_of_the_vacuum_level_on_adsorption_eV": -0.74, "other_relaxed_structures": [{"binding": "Its H is near enough to the surface's Ti for a long or partial bond.", "closest_bonds": ["adsorbate H (which had bonds to 1 C) to surface Ti (which had bonds to 5 O), 2.49 Å"], "energy_from_the_same_zero_eV": -0.75}], "structure": {"about": "In Å, from the slab's nearest atom, with z along the outward normal.", "cell_ang": [[10.972, 0.0, 0.0], [3.312, 10.46, 0.0], [0.0, 0.0, 31.0]], "adsorbate": ["Si 0.61 0.42 3.38", "H -0.01 -0.03 2.07", "C 2.07 1.52 2.99", "H 2.85 0.96 2.45", "H 2.54 1.86 3.92", "H 1.76 2.42 2.46", "C 1.12 -1.13 4.26", "H 1.90 -1.65 3.69", "H 0.28 -1.82 4.38", "H 1.51 -0.89 5.25", "C -0.74 1.36 4.26", "H -1.63 0.74 4.40", "H -0.39 1.68 5.25", "H -1.03 2.24 3.69"], "nearest_atoms_of_the_slab": ["Ti 0.00 0.00 0.00", "O -1.90 2.60 1.37", "O 1.91 -2.60 1.37", "O 4.28 -0.86 1.37", "O 0.47 4.34 1.37", "O -0.48 -1.87 0.23", "O 0.47 1.87 0.21", "O -1.93 0.10 0.24", "O 1.92 -0.12 0.20", "Ti 2.38 1.74 -0.05", "O 4.30 1.63 0.24", "O 2.86 3.61 0.25", "Ti -0.73 3.49 0.29", "Ti 3.11 -1.75 0.29", "Ti 5.49 0.00 0.31", "Ti 1.65 5.23 0.31", "Ti -2.38 -1.74 -0.07"]}}, "orbital_levels_from_the_vacuum_eV": {"about": "A thin slab's edges differ from a thick crystal's, and may be those of either face. An empty level within 1.2 eV of the vacuum is left out.", "r²SCAN+rVV10": {"clean_slab_over_the_whole_zone": {"highest_filled": -7.53, "lowest_empty": -5.3}, "free_adsorbate": {"highest_filled": -7.49}, "clean_slab_on_the_mesh": {"highest_filled": -7.59, "lowest_empty": -5.22}, "with_the_adsorbate_on_the_mesh": {"highest_filled": -6.86, "lowest_empty": -4.47, "shares_of_those_on_the_adsorbate": [0.0, 0.0]}}, "HSE06": {"clean_slab_over_the_whole_zone": {"highest_filled": -8.26, "lowest_empty": -4.88}, "free_adsorbate": {"highest_filled": -8.15}, "clean_slab_on_the_mesh": {"highest_filled": -8.33, "lowest_empty": -4.82}, "with_the_adsorbate_on_the_mesh": {"highest_filled": -7.6, "lowest_empty": -4.08, "shares_of_those_on_the_adsorbate": [0.0, 0.0]}}}, "notes_on_the_results": {"doubts": ["In the product from another start the highest filled level lies on the slab, and in HSE06 is 3.4 eV above that of the clean one, when both are counted from the vacuum on the slab's far side. That is close to the clean one's gap on the relaxations' mesh (3.5 eV), given that a transfer of charge also shifts the bands. So electrons have probably gone into the slab's conduction band. That energy may then depend more than usual on the coverage and the functional, and a self-trapped state, which could be lower, wasn't searched for."]}, "runs_below": "They are those on the slab with its adsorbate, and any that ran out of memory. The references' had like inputs, and are left out with their warnings. The first steps were stopped after six on purpose, which the DFT code can call a failure.", "run_times": ["relaxations with a learned potential, and not DFT (140 atoms): 40 s on one shared H100.", "search for poses with the learned potential PET-MAD-S 1.6.0 and D3 (140 atoms): 1,403 s on 16 vCPUs (AMD EPYC).", "r²SCAN+rVV10 first steps from several poses in the DFT code, 4 runs (140 atoms): 1,370 to 2,116 s each on 8 vCPUs (AMD EPYC, Intel Xeon).", "r²SCAN+rVV10 relaxation, 6 runs (140 atoms): 160 to 1,641 s each on 8 vCPUs (AMD EPYC, Intel Xeon).", "r²SCAN+rVV10 single point, 4 runs (140 atoms): 1,105 to 2,422 s each on 16 vCPUs (Intel Xeon).", "r²SCAN+rVV10 relaxation (140 atoms): 2,145 s on 16 vCPUs (Intel Xeon).", "rev-vdW-DF2 and RPBE single points (140 atoms): 158 s on 8 vCPUs (AMD EPYC).", "HSE06 single point (140 atoms): 1,260 s on 16 vCPUs (Intel Xeon).", "run in the DFT code that needed more memory, 3 runs: 2,386 to 20,444 s each on 16 vCPUs (AMD EPYC, Intel Xeon).", "ωB97M-V single point (140 atoms): 3,678 s on 32 vCPUs (Intel Xeon).", "rev-vdW-DF2 and RPBE single points (140 atoms): 1,431 s on 16 vCPUs (Intel Xeon).", "run in the DFT code that needed more memory: 5,084 s on 32 vCPUs (AMD EPYC).", "HSE06 single point (140 atoms): 17,115 s on 60 vCPUs (Intel Xeon).", "ωB97M-V single point (140 atoms): 32,490 s on 60 vCPUs (AMD EPYC).", "r²SCAN+rVV10 single point (140 atoms): 657 s on 32 vCPUs (AMD EPYC)."]}